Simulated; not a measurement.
{"formula": "Cu2CdSiSe4", "space_group": "Pmn2_1", "property": "point defect", "of": {"defect": "Se vacancy", "site": ["Se", "4b", 0.2277, 0.1572, 0.635]}, "method": {"name": "r²SCAN supercell at one k-point, searched from several starting structures in PBEsol, corrected for its size, and set against HSE06's band edges", "program": "VASP 6.6.1, with our DFT code for the band edges and the permittivity, and pydefect 0.10.1 for the correction", "known_error": "Seven anion vacancies' levels were 0.6 eV from measured ones on average; formation energies were 0.5 eV off for Schottky and Frenkel pairs, nearly all in halides, and a like calculation of neutral oxygen vacancies was 0.8 eV off."}, "notes": ["The remaining notes are on the crystal's structure and ground state.", "r²SCAN puts Cu's and Ag's filled d levels too high, so such a compound's gap is typically 0.6 to 1.1 eV too narrow, and can close."], "caution": "Some of these results are doubtful; see the notes after them.", "structure": {"cell": {"a": 8.016, "b": 6.809, "c": 6.569}, "sites": [["Cu", "4b", 0.2521, 0.1755, 0], ["Cd", "2a", 0, 0.6514, 0.0052], ["Si", "2a", 0, 0.3218, 0.5073], ["Se", "2a", 0, 0.2924, 0.1576], ["Se", "2a", 0, 0.6474, 0.6003], ["Se", "4b", 0.2277, 0.1572, 0.635]], "relaxed_in": "r²SCAN", "starting_structure": "a calculated one from the Materials Project"}, "values": {"host_band_gap_eV": 1.57, "stable_charges": [2, 0, -1, -2], "transition_levels": [{"charges": "+2/0", "above_valence_band_eV": 0.28, "below_conduction_band_eV": 1.29}, {"charges": "0/-1", "above_valence_band_eV": 1.4, "below_conduction_band_eV": 0.17}, {"charges": "-1/-2", "above_valence_band_eV": 1.48, "below_conduction_band_eV": 0.08}], "formation_energy_with_fermi_level_at_valence_band_top_eV": {"+2": 1.41, "+1": 2.0, "0": 1.97, "-1": 3.37, "-2": 4.85}, "formation_energy_with_fermi_level_in_mid_gap_eV": 1.97, "growth_for_these_energies": {"favours_the_defect": "most", "chemical_potentials_from_elements_at_0_K_eV": {"Se": -0.64}, "in_equilibrium_with": ["solid Cu₄Si from our own calculations", "solid SiSe₂ from the Materials Project", "solid Cd₄SiSe₆ from the Materials Project"]}, "opposite_growth": {"chemical_potentials_from_elements_at_0_K_eV": {"Se": -0.56}, "in_equilibrium_with": ["solid SiSe₂ from the Materials Project", "solid Cd₄SiSe₆ from the Materials Project", "solid Cu₃SiSe₄ from OQMD"], "adds_to_formation_energy_eV": 0.08}, "unpaired_electrons": {"+2": 0, "0": 0, "-1": 1, "-2": 0}, "capture_of_a_carrier": {"charge_before": 2, "captures": "electron", "zero_phonon_line_eV": 0.97, "relaxation_energy_eV": 0.3, "mean_phonon_energy_meV": 27, "huang_rhys_factor": 11.3, "classical_barrier_to_nonradiative_capture_eV": 0.37, "emission_peak_if_radiative_eV": 0.67, "emission_width_at_300_K_eV": 0.31}}, "ground_state": {"method": "r²SCAN", "program": "our DFT code", "energy_above_hull_meV_per_atom": 0, "magnetic_order": "none"}, "notes_on_the_results": {"notes": ["Charges from +2 to −2 were calculated, in a supercell of 48 atoms whose images lie 9.5 Å apart. There, at one mean-value k-point, away from Γ, VASP relaxed 16 defect structures with PBEsol, and then, with r²SCAN, the best at each charge that the defect held. A relaxation stops, often at its first step in the second functional, once it is predicted to gain under 4 meV more in the first or 8 meV in the second, and that gain is counted. One that runs out of steps may have up to 50 meV left. The size correction (after Kumagai and Oba) uses a static permittivity of 10.0 to 11.0 by axis. Of three sites it is on the one that is lowest at a charge of +2, by 0.24 and 0.60 eV in PBEsol. Its other charges were started only there, and on another site its levels may differ.", "Aligned by the mean electrostatic potential, HSE06's valence-band top lies 0.62 eV below r²SCAN's, and its conduction-band bottom 0.15 eV above r²SCAN's, whose gap is 0.80 eV with the supercell's settings. Unless it is said below, a deep level stays put while those edges move, so its depth changes by that edge's shift.", "The level (+2/0) takes more than one electron at once (negative U), and there the charge +1 lies 0.32 eV higher.", "At a charge of +2, one Si atom nearby moves 1.1 Å away from the site, and then has 3 Se at 2.24 to 2.27 Å and 1 Cu at 2.56 Å. At a charge of 0, one Cd atom nearby moves 1.0 Å towards the site, and then has 1 Si at 2.72 Å and 3 Se at 2.75 to 3.24 Å. At a charge of −1, with one unpaired electron and 50% of the atoms' spin on two Cu, one Cd and one Si, one Cu atom nearby moves 1.4 Å towards the site, and then has 1 Si at 2.38 Å, 1 Cu at 2.47 Å, 1 Cd at 2.66 Å and 1 Se at 2.82 Å, while one other Cu atom moves 1.2 Å. At a charge of −2, one Cu atom nearby moves 1.7 Å towards the site, and then has 1 Si at 2.24 Å, 1 Cu at 2.41 Å and 1 Cd at 2.56 Å, while one other Cu atom moves 1.2 Å.", "At a charge of +2 the defect can capture an electron from the conduction-band bottom, which frees 0.97 eV. The atoms then move, by 3.1 amu^½ Å in mass-weighted distance, and give 0.30 eV to phonons, so the emission peaks at 0.67 eV. Of that relaxation, 0.05 eV is the correction for the cell's size, mostly for the ions' polarisation beyond it. The motion and its forces are only those within the cell. By the forces that set off that motion, the phonons' mean energy is 27 meV, and so the Huang–Rhys factor is 11. That makes the band 0.21 eV wide at half its height in the cold, and 0.31 eV at 300 K. The two states' parabolas cross 0.37 eV up, which is the classical barrier to capture without light. Any error in HSE06's gap passes into these energies. This capture is at the level (+2/+1), 0.60 eV above the valence-band top and 0.97 eV below the conduction-band bottom. That isn't among the levels above, since the state at a charge of +1 misses being stable by 0.32 eV where it comes nearest. In that state, with one unpaired electron and 56% of the atoms' spin on one Si, one Cu and one Se, one Si atom nearby moves 1.3 Å away from the site, and then has 3 Se at 2.31 Å and 1 Cu at 2.42 Å. Stiff modes rule the phonons' mean energy, so the Huang–Rhys factor is a lower bound. In our tests in GaN, this method's emission peaks were 0.15 to 0.9 eV too low.", "That near the valence-band top, and at so high a charge, (+2/0) may not lie in the gap at all, given the error of the correction for the cell's size. That near the conduction-band bottom, and at so high a charge, (−1/−2) may not lie in the gap at all, given the error of the correction for the cell's size.", "The level (+2/0) lies inside r²SCAN's own valence band, and would leave the gap if it moved with that edge to HSE06's. The level (−1/−2) lies inside r²SCAN's own conduction band, and would leave the gap if it moved with that edge to HSE06's. The charge −1 is stable by only 0.04 eV, which is within this method's error, so it may not be stable at all. Only the nearest neighbours are listed, so longer bonds may be left out."]}, "run_times": {"this_property": ["Our DFT code, r²SCAN single point (16 atoms, 36 k-points): 22 s on 4 vCPUs (AMD EPYC).", "Our DFT code, HSE06 single point with band energies (16 atoms, 54 k-points, bands at 1 k-point): 3.5 min on 16 vCPUs (AMD EPYC).", "Our DFT code, r²SCAN single point with band energies (16 atoms, 54 k-points, bands at 4 k-points): 33 s on 4 vCPUs (AMD EPYC).", "Our DFT code, r²SCAN DFPT Γ-point phonons, permittivity and Born charges with their ground state (16 atoms, 120 k-points, further k-points of its own for the field's response): 5.0 min on 16 vCPUs (AMD EPYC).", "pydefect, finite-size charge corrections, 19 runs: 2 to 3 s each on 4 vCPUs, summing to 40 s.", "Its runs, timed or not, include those on the perfect crystal, and any on an element, but not those behind its hull of competing phases."]}}